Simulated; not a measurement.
{"material": "amorphous In₇₆Ga₁₈Zn₆ oxide", "family": "amorphous oxide semiconductors", "design": {"base": "In", "second": "Zn", "second_percent": 6, "third": "Ga", "third_percent": 18, "fourth": null, "fourth_percent": 0}, "nominal_atomic_percent": {"Ga": 7.29, "In": 30.77, "O": 59.51, "Zn": 2.43}, "method": "One cell of this glass, which learned potentials quenched from the melt and DFT then relaxed. One cell's values scatter about the glass's. Springs kept the hot anions from pairing. So fast a quench leaves more disorder than a real glass has, and the composition may really crystallise or unmix. VASP then calculated the cells in r²SCAN+rVV10 at one k-point, without spin. A cell counts as relaxed if no force is over 0.15 eV/Å. A learned potential proposes how the ions follow a strain or a field, and directions in which it slides are pinned. That can leave one cell's modulus a fifth too high. The moduli are Voigt's averages, an upper bound. Neighbours are counted within 1.32 times the cation's usual distance to its three nearest anions, and their means are over the cations. The mean bond length averages each kind of bond's median. The formation energy is from the elements' crystals and molecules, whose runs had their own cutoff and k-meshes, with no correction. The electrons' responses are plain r²SCAN's. ε∞ is from our DFT code, by perturbation theory on a 3×3×3 mesh, with the cells as VASP had relaxed them. The ions' part of κ is VASP's, with Born charges from a finite field at one k-point. The spectrum is VASP's, of independent electrons on a 3×3×3 mesh, with the empty bands raised by HSE06's shift. Tauc's line is fitted where α is 30,000 to 200,000 per cm, and no gap is given where it ends well below the cells' lowest transitions. The index is at 633 nm, from our DFT code's ε∞, with that spectrum's dispersion.", "check_against_measurements": {"summary": "Against measurements on dense films and bulk glasses of oxides and oxynitrides, this method's mean error, and its root-mean-square error in a change, were: density 1% low and 5% (45 cases); Young's modulus 18% low and 21% (29 cases); index 1% high and 3% (34 cases); dielectric constant κ 3% low and 37% (76 cases); Tauc gap 13% low and 23% (31 cases, and 1 with no value). Over amorphous materials of all sorts, they were 1% high and 2% for 50 bond lengths, and 1% high and 13% for 53 coordination numbers. No formation energy or thermal conductivity was compared. Those cases had ε∞ from VASP's finite field at one k-point, so the index and κ with our DFT code's ε∞ haven't been compared with measurements.", "properties": {"density": {"bar": "met", "least_change_taken_as_resolved": "12%"}, "Young's modulus": {"bar": "missed, with an error in a change of 21% (23% among films), against a bar of 11% and 64% for predicting no change", "least_change_taken_as_resolved": "26%"}, "refractive index": {"bar": "missed, with an error in a change of 4.1% among films, against a bar of 3.5% and 19% for predicting no change", "least_change_taken_as_resolved": "7%"}, "dielectric constant κ": {"bar": "missed, with an error in a change of 37% (45% among films), against a bar of 15% and 90% for predicting no change", "least_change_taken_as_resolved": "57%"}, "mean bond length": {"bar": "missed, with an error in a change of 2.7% among films, against a bar of 2% and 22% for predicting no change", "least_change_taken_as_resolved": "4%"}, "mean coordination number": {"bar": "missed, with an error in a change of 13% (15% among films), against a bar of 10% and 69% for predicting no change", "least_change_taken_as_resolved": "17%"}}}, "atoms_in_the_cell": {"Ga": 8, "In": 30, "O": 59, "Zn": 2}, "density_g_per_cm3": 6.432, "youngs_modulus_gpa": 100.862, "mean_coordination": 5.175, "mean_bond_length_angstrom": 2.098, "formation_energy_ev_per_atom": -1.806, "static_dielectric_constant": 15.348, "refractive_index": 2.144, "bulk_modulus_gpa": 101.121, "shear_modulus_gpa": 37.811, "electronic_dielectric_constant": 4.313, "hse06_gap_between_levels_at_gamma_ev": 2.192, "failures": [], "structure_from_the_learned_potential": {"cubic_cell_side_angstrom": 10.967, "positions_angstrom": {"Ga": [[5.064, 1.394, 2.441], [1.824, 1.428, 3.392], [4.289, 2.755, 10.559], [10.965, 0.999, 5.867], [6.197, 7.207, 2.614], [0.944, 4.005, 3.71], [0.662, 9.17, 4.089], [9.797, 6.93, 9.686]], "In": [[10.111, 3.158, 8.106], [3.172, 6.681, 4.517], [9.52, 0.141, 9.798], [3.606, 4.531, 1.914], [7.597, 9.933, 1.98], [2.603, 10.11, 6.489], [8.449, 4.527, 2.265], [2.074, 2.972, 6.807], [0.512, 6.346, 6.388], [6.341, 6.638, 10.702], [0.155, 6.836, 1.419], [6.824, 8.972, 8.759], [4.88, 1.094, 5.657], [7.795, 3.562, 10.236], [1.568, 4.778, 9.613], [1.117, 8.732, 8.994], [3.975, 7.343, 8.188], [6.756, 1.219, 8.179], [0.592, 10.024, 0.981], [4.13, 10.272, 10.225], [3.314, 7.353, 0.436], [9.684, 9.182, 6.729], [6.203, 8.962, 5.416], [7.821, 6.085, 7.288], [6.028, 4.275, 4.543], [9.68, 1.568, 2.103], [5.259, 4.181, 7.865], [7.978, 1.302, 5.008], [8.851, 7.151, 4.295], [3.865, 9.622, 3.014]], "O": [[5.527, 8.405, 7.29], [0.599, 0.779, 2.176], [1.369, 5.468, 4.657], [2.122, 6.239, 1.738], [6.043, 2.558, 6.759], [2.326, 6.889, 9.556], [3.235, 4.025, 8.078], [3.342, 1.234, 10.153], [8.612, 9.988, 8.369], [9.495, 2.381, 6.15], [7.492, 8.695, 3.73], [6.116, 5.347, 6.32], [5.868, 2.881, 9.526], [0.476, 2.976, 9.796], [9.588, 10.831, 5.412], [0.613, 1.574, 7.541], [0.687, 9.747, 7.216], [1.172, 2.441, 4.938], [9.742, 6.11, 2.715], [4.947, 7.888, 3.808], [7.477, 5.156, 0.502], [9.267, 10.72, 0.814], [8.578, 1.839, 9.078], [6.079, 10.769, 9.508], [6.734, 0.066, 6.215], [3.219, 1.173, 6.807], [4.942, 8.267, 10.144], [10.656, 8.022, 5.16], [7.981, 7.234, 9.278], [4.166, 4.943, 3.913], [8.674, 2.88, 0.975], [7.998, 7.951, 6.273], [0.614, 10.752, 9.976], [3.257, 4.264, 10.808], [10.697, 5.632, 10.61], [10.241, 3.429, 3.243], [9.396, 5.658, 5.807], [7.067, 8.06, 1.194], [8.077, 0.688, 3.06], [10.879, 8.775, 2.457], [3.072, 9.44, 8.519], [5.537, 10.629, 1.913], [2.627, 7.205, 6.517], [5.446, 5.948, 8.924], [7.813, 3.353, 4.094], [0.672, 4.564, 7.512], [2.828, 9.398, 0.871], [1.262, 10.842, 4.763], [3.416, 0.688, 3.013], [2.121, 3.184, 2.602], [10.552, 7.408, 8.04], [7.133, 5.866, 3.468], [4.914, 6.331, 1.382], [8.535, 4.531, 8.509], [4.964, 2.822, 1.331], [4.315, 10.069, 5.188], [10.8, 8.275, 10.69], [2.333, 8.463, 3.817], [5.531, 2.143, 4.05]], "Zn": [[1.541, 1.433, 9.445], [9.396, 3.943, 5.027]]}}, "structure_relaxed_by_dft": {"cubic_cell_side_angstrom": 10.944, "positions_angstrom": {"Ga": [[5.08, 1.38, 2.411], [1.823, 1.418, 3.389], [4.302, 2.761, 10.53], [0.006, 0.99, 5.865], [6.194, 7.191, 2.612], [0.94, 4.0, 3.694], [0.635, 9.165, 4.077], [9.763, 6.885, 9.676]], "In": [[10.094, 3.164, 8.091], [3.155, 6.673, 4.489], [9.534, 0.181, 9.752], [3.609, 4.516, 1.916], [7.586, 9.9, 1.947], [2.598, 10.062, 6.494], [8.444, 4.509, 2.267], [2.08, 2.966, 6.794], [0.508, 6.341, 6.383], [6.331, 6.62, 10.673], [0.161, 6.807, 1.434], [6.803, 8.971, 8.744], [4.853, 1.081, 5.63], [7.788, 3.567, 10.217], [1.562, 4.775, 9.595], [1.102, 8.72, 8.986], [3.954, 7.331, 8.17], [6.757, 1.218, 8.14], [0.558, 9.975, 0.99], [4.13, 10.25, 10.245], [3.307, 7.322, 0.436], [9.649, 9.177, 6.72], [6.178, 8.94, 5.403], [7.82, 6.092, 7.27], [6.021, 4.252, 4.542], [9.649, 1.546, 2.096], [5.262, 4.18, 7.838], [7.956, 1.299, 4.98], [8.844, 7.143, 4.283], [3.839, 9.597, 2.996]], "O": [[5.51, 8.382, 7.276], [0.589, 0.746, 2.187], [1.369, 5.462, 4.656], [2.127, 6.206, 1.754], [6.019, 2.559, 6.719], [2.309, 6.87, 9.538], [3.235, 4.073, 8.02], [3.351, 1.234, 10.148], [8.583, 10.006, 8.345], [9.468, 2.368, 6.149], [7.452, 8.66, 3.702], [6.125, 5.349, 6.302], [5.875, 2.885, 9.488], [0.469, 2.973, 9.797], [9.568, 10.804, 5.367], [0.615, 1.58, 7.546], [0.665, 9.759, 7.221], [1.176, 2.446, 4.935], [9.756, 6.064, 2.747], [4.913, 7.863, 3.792], [7.534, 5.185, 0.491], [9.247, 10.698, 0.785], [8.562, 1.86, 9.044], [6.042, 10.766, 9.469], [6.716, 0.057, 6.195], [3.206, 1.161, 6.798], [4.928, 8.247, 10.136], [10.633, 8.01, 5.171], [7.956, 7.236, 9.252], [4.153, 4.917, 3.929], [8.62, 2.848, 0.98], [7.973, 7.948, 6.25], [0.628, 10.725, 9.97], [3.252, 4.262, 10.778], [10.678, 5.598, 10.615], [10.218, 3.386, 3.234], [9.383, 5.65, 5.799], [7.056, 8.04, 1.168], [8.028, 0.666, 3.034], [10.775, 8.743, 2.468], [3.062, 9.419, 8.526], [5.509, 10.585, 1.841], [2.607, 7.254, 6.488], [5.419, 5.933, 8.914], [7.808, 3.334, 4.093], [0.675, 4.563, 7.506], [2.796, 9.364, 0.879], [1.277, 10.819, 4.76], [3.431, 0.692, 3.017], [2.124, 3.171, 2.588], [10.519, 7.393, 8.032], [7.127, 5.84, 3.464], [4.914, 6.294, 1.38], [8.551, 4.568, 8.512], [4.986, 2.839, 1.327], [4.291, 10.031, 5.174], [10.773, 8.243, 10.682], [2.294, 8.434, 3.759], [5.547, 2.12, 4.034]], "Zn": [[1.552, 1.437, 9.459], [9.389, 3.934, 5.032]]}}, "run_times": ["r²SCAN response to a field in our DFT code, 4 runs (99 to 101 atoms): 28 to 34 s each on one H100."]}